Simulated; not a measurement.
{"step": "SiICH3* → SiCH3* + I*", "face": "tetragonal MoSi₂(112)", "about": "Part of a network of reactions for the thermal atomic layer deposition of MoSi2 on itself. The slab was cut from the crystal at rev-vdW-DF2's lattice (a = 3.215, c = 7.867 Å), and is 8.3 Å thick, with its lowest 57% of atoms held and Si outermost. In rev-vdW-DF2 it had the lowest surface energy of 19 endings of 9 low-index faces that aren't polar, each in its smallest cell, at chemical potentials midway between those of the film's equilibria with its two neighbouring solids. In rev-vdW-DF2's tests of this slab with Cl, CO and an adatom, a finer k-mesh than the energies' moved an energy of adsorption by up to 0.02 eV (1.8%), a wider cell (where the site was the same) by 0.03 eV (2.3%), and more held layers by 0.09 eV (7.4%), where the percentages are of those energies' mean size. Its outer atoms shift off their symmetric places, in patterns that lie within 0.02 eV a cell of one another. The film is taken to be this form of the crystal, though it may grow in another, or be amorphous.", "method": "Plane-wave PAW DFT in our DFT code. rev-vdW-DF2 made the structures and vibrations, from starts that learned potentials proposed, and r²SCAN+rVV10, optB88-vdW and RPBE are single points on those structures. optB88-vdW is close kin to rev-vdW-DF2, so their agreement shows little, and RPBE has no dispersion, so it binds large fragments too weakly. A star marks what is adsorbed. Each fragment is alone in its cell on a clean face, where a film that grows is crowded and rough. Energies are electronic, with no zero-point energy unless they say so. The slab is Mo24Si60, with its lowest 48 atoms held, in a cell of 1.24 nm² by 25 Å, with a dipole correction. Its k-mesh is 2×2 shifted for structures and 3×3 for energies, which are extrapolated from a Gaussian smearing of 0.2 eV. Each energy had a search for lower electronic states. rev-vdW-DF2's also tested for a magnet, and the other methods have spin only where it found one. Wavenumbers are with the slab held still, so by the reduced mass the stretch of a bond to one of its atoms is too low, by up to about half where that atom is much the lighter. Reactants and products are each at their lowest found, and apart, from runs that aren't among those timed here. Atoms count as bonded within 1.22 times the sum of their covalent radii plus 0.1 Å, and hollows of different stacking aren't told apart.", "search": "The learned potential PET-MAD began 18 scans and 40 guesses with the bonds half made, and refined the lowest, which it also tried at 24 other places. Another learned potential climbed from 32 copies of the lowest tops. DFT tried 3 of the lowest paths, and a lower one may exist. Moves between sites and conformers are taken to be faster than the step. One calculator jumped between all these structures, which is the likely cause of any warning on its trajectory's energy.", "known_errors": ["Against 15 barriers of small molecules on Ru, Rh, Ir and NiAl, derived from measurements (three are those of functionals that match molecular beams, one of them RPBE), the mean absolute error was 0.41 eV (46% of the mean size) in rev-vdW-DF2, 0.50 (55%) in r²SCAN+rVV10, 0.35 (39%) in optB88-vdW and 0.16 (18%) in RPBE. On average rev-vdW-DF2 put the 7 from the gas 0.56 eV (77%) too low, the 5 splittings on the surface 0.29 eV (31%) too low and the 3 recombinations 0.28 eV (22%) too high. In rev-vdW-DF2, 29 differences between them of over 0.2 eV (0.87 on average) were 58% off, and 86% had the right sign. So rev-vdW-DF2 missed our pass mark (0.2 eV and 25%, with differences under 50% off and 85% right in sign). RPBE met it. Trends between faces are barely tested. No measured case had a halogen, a precursor or a large ligand, or was on Mo or a silicide.", "A random 162 steps were searched again on PET-MAD alone, about three times as hard and from another seed. In rev-vdW-DF2 its top was over 0.1 eV lower (about 14% of a typical barrier) in 24, and that much higher in 11. Only 10 of the lower ones were converged saddles that lead to the products, and those were at most 0.5 eV lower.", "As a test of the program alone, VASP made r²SCAN+rVV10 single points on the same structures for 1099 steps of smaller fragments without spin. Its barriers differed from our DFT code's by a mean 0.004 eV (0.6% of their mean size), and by at most 0.03."], "outcome": "The top is a saddle that was converged on DFT's forces, with a negative curvature along its mode. DFT relaxations from its two sides gave the structures before and after it. Those could stop at 0.05 eV/Å, so either may be a shelf and no true minimum. The saddle's mode hardly changes the reacting Si–I distance, so it's mainly another motion, such as a turn, a slide or an approach to the slab.", "top_above_the_reactants_eV": {"rev-vdW-DF2": 0.12, "r²SCAN+rVV10": 0.18, "optB88-vdW": 0.14, "RPBE": 0.13, "range": "0.06 eV, 42% of their mean size (0.06 eV without RPBE)"}, "reaction_energy_eV": {"rev-vdW-DF2": -0.31, "r²SCAN+rVV10": -0.39, "optB88-vdW": -0.23, "RPBE": -0.43, "range": "0.20 eV, 59% of their mean size (0.16 eV without RPBE)", "signs": "agree"}, "rates": {"about": "By transition-state theory, at kT/h over the highest in free energy of the top and the two sides, with no tunnelling, diffusion or count of equivalent paths. Where two fragments meet, a constant is per site, and is to be multiplied by both coverages. The adsorbate's atoms vibrate harmonically on a rigid slab, with imaginary modes and those under 50 cm⁻¹ raised to that, which understates the entropy of what is loosely bound.", "°C": [200, 300, 400], "forward": {"rev-vdW-DF2_zero_point_change_to_the_top_eV": -0.01, "rev-vdW-DF2_prefactor_over_the_top_at_300_°C_per_s": "2.2e+12", "log10_rate_constant_per_s": {"rev-vdW-DF2": [11.1, 11.4, 11.5], "r²SCAN+rVV10": [10.5, 10.9, 11.1], "optB88-vdW": [11.0, 11.2, 11.4], "RPBE": [11.1, 11.3, 11.5], "range": [0.6, 0.5, 0.4], "range_without_RPBE": [0.6, 0.5, 0.4]}}, "backward": {"rev-vdW-DF2_zero_point_change_to_the_top_eV": 0.0, "rev-vdW-DF2_prefactor_over_the_top_at_300_°C_per_s": "1.4e+12", "log10_rate_constant_per_s": {"rev-vdW-DF2": [7.5, 8.3, 8.9], "r²SCAN+rVV10": [6.1, 7.1, 7.9], "optB88-vdW": [8.2, 8.9, 9.4], "RPBE": [6.2, 7.2, 8.0], "range": [2.1, 1.8, 1.5], "range_without_RPBE": [2.1, 1.8, 1.5]}}}, "in_rev-vdW-DF2": {"apart": {"SiICH3*": "Si to 1 Mo and 1 Si", "SiCH3*": "Si to 1 Mo and 4 Si", "I*": "I to 1 Si"}, "along_the_path": {"before": {"eV_against_the_top_on_the_structures_mesh": -0.02, "parting_Si5–I6_Å": 2.56, "bonded": "Si to 1 Mo and 1 Si"}, "top": {"eV_against_the_top_on_the_structures_mesh": 0.0, "parting_Si5–I6_Å": 2.62, "bonded": "Si to 1 Mo and 2 Si"}, "after": {"eV_against_the_top_on_the_structures_mesh": -0.47, "parting_Si5–I6_Å": 3.95, "bonded": "Si to 1 Mo and 2 Si; I to 1 Si"}}, "at_the_top": {"bonds_to_the_slab_Å": {"Si5–Si(s)": [2.34, 2.81], "Si5–Mo(s)": [2.55]}, "own_bonds_Å": {"C1–H2": 1.1, "C1–H3": 1.1, "C1–H4": 1.1, "C1–Si5": 1.89, "Si5–I6": 2.62}, "bader_charge_e": -0.1, "bader_charges_e": {"C1": -0.7, "H2": 0.02, "H3": 0.03, "H4": 0.03, "Si5": 0.98, "I6": -0.45}, "work_function_eV": {"clean": 4.58, "with_it": 4.63}, "d_band_centre_of_the_bonded_atoms_when_clean_eV": -0.28, "largest_move_of_a_slab_atom_Å": 0.69, "wavenumbers_cm-1": "13i 41 68 95 125 203 208 236 301 668 746 770 1220 1385 1392 2934 3013 3029", "structure_Å": "C1 0.00 0.00 2.61; H2 1.07 -0.08 2.39; H3 -0.44 -1.01 2.59; H4 -0.13 0.42 3.61; Si5 -0.89 1.11 1.36; I6 -3.10 1.53 2.69; Mo(s) -1.43 0.94 -1.13; Si(s) 0.98 0.14 -0.51; Si(s) -0.03 2.99 0.26"}}, "doubts": ["Some of these results are doubtful; see the notes after them."], "notes_on_the_results": {"doubts": ["SiCH3* moves distant atoms of the slab by up to 0.42 Å, so its energy may include a change of the face itself."]}, "run_times": ["a search for a fragment's poses with the learned potential PET-MAD (90 atoms): 548 s on 16 vCPUs (AMD EPYC).", "a search for a step's saddles with the learned potential PET-MAD (90 atoms): 745 s on 16 vCPUs (AMD EPYC).", "rev-vdW-DF2 search for a saddle and its ends in our DFT code, with the learned potential PET-MAD choosing the steps (90 atoms): 1,162 s on 16 vCPUs (Intel Xeon).", "rev-vdW-DF2 relaxation of a slab in our DFT code (84 atoms): 23 s on 16 vCPUs (AMD EPYC).", "rev-vdW-DF2 single point on a slab in our DFT code, with a search for lower electronic states, 3 runs (84 to 90 atoms): 16 to 218 s each on 16 vCPUs (AMD EPYC).", "r²SCAN+rVV10 single point on a slab in our DFT code, with a search for lower electronic states, 2 runs (84 to 90 atoms): 92 to 101 s each on 16 vCPUs (AMD EPYC).", "optB88-vdW single point on a slab in our DFT code, with a search for lower electronic states, 2 runs (84 to 90 atoms): 29 to 45 s each on 16 vCPUs (AMD EPYC).", "RPBE single point on a slab in our DFT code, with a search for lower electronic states, 2 runs (84 to 90 atoms): 41 to 297 s each on 16 vCPUs (AMD EPYC, Intel Xeon).", "searches for saddles and their ends with a learned potential, and not DFT (90 atoms): 26 s on one shared H100.", "rev-vdW-DF2 force constants of an adsorbate by finite differences in our DFT code (90 atoms): 1,532 s on 16 vCPUs (Intel Xeon)."]}